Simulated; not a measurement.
{"formula": "Na7Co2O6", "space_group": "Cc", "property": "surface energy and band edges", "of": {"face": "(1 0 0)", "terminations": ["Na, with O at 0.56 Å and Na at 0.74 Å beneath it as cut", "Na, with NaO at 0.88 Å beneath it as cut"]}, "method": {"name": "r²SCAN+U (U = 2.3 eV on Co) on a slab", "program": "dft"}, "notes": ["The cut breaks 19.7 Na–O (2.25 to 2.79 Å) bonds per nm², for the two new faces together.", "The slab's two sides differ, so its energy and stress are their means, and any pair of numbers is in the order of the terminations.", "With a U, the d or f electrons at a face may have several states, and no other was sought.", "The slab is bare and stoichiometric. A learned potential (PET-OMat) chose its cut.", "The remaining notes are on the crystal's structure and ground state.", "In our tests on oxides, the gap in r²SCAN with a U missed measured ones by 0.5 eV on average, and was about as often too wide as too narrow.", "r²SCAN+U can choose the wrong magnetic order, or give one to a crystal that really has none.", "With a U, an order of the d orbitals can distort a crystal far more than it really does."], "caution": "Some of these results are doubtful; see the notes after them.", "structure": {"cell": {"a": 14.459, "b": 5.753, "c": 10.585, "beta": 105.13}, "sites": [["Na", "4a", 0, 0.0324, 0], ["Na", "4a", 0.0499, 0.4597, 0.3904], ["Na", "4a", 0.1027, 0.0993, 0.7853], ["Na", "4a", 0.205, 0.1276, 0.5387], ["Na", "4a", 0.2639, 0.4316, 0.943], ["Na", "4a", 0.3257, 0.1394, 0.3439], ["Na", "4a", 0.4369, 0.0944, 0.0955], ["Co", "4a", 0.143, 0.3868, 0.1564], ["Co", "4a", 0.3893, 0.3858, 0.7317], ["O", "4a", 0.09, 0.3178, 0.6037], ["O", "4a", 0.1438, 0.234, 0.9979], ["O", "4a", 0.1732, 0.264, 0.3207], ["O", "4a", 0.3649, 0.2704, 0.5702], ["O", "4a", 0.3855, 0.2264, 0.8747], ["O", "4a", 0.4376, 0.3318, 0.2693]], "relaxed_in": "r²SCAN+U (U = 2.3 eV on Co)", "starting_structure": "a measured one from the Crystallography Open Database", "slab": {"atoms": 90, "thickness_A": 20.9, "surface_cell": {"a": 5.75, "b": 10.58, "gamma": 90.0}}}, "values": {"mean_surface_energy_J_per_m2": null, "ionisation_energy_eV": null, "electron_affinity_eV": null}, "ground_state": {"method": "r²SCAN+U", "program": "dft", "energy_above_hull_meV_per_atom": 5, "magnetic_order": "ferrimagnetic"}, "notes_on_the_results": {"notes": ["Those differ slightly, which adds to the error of any difference between the runs, and can by itself fail a check.", "As cut, the slab has an electric field inside, from a polar cut or from charge that passes between its sides, and it wasn't relaxed. Another termination of this face needn't have one. Such a field tilts a slab's levels, and makes its energy depend on its thickness. So its figures are unreliable, and none is given as a value.", "The remaining notes are on the crystal's structure and ground state.", "The crystal's relaxation began in space group C2/c with 30 atoms in the primitive cell, and didn't keep that symmetry."], "on_the_method": {"known_error": "None applies, since it gives no value."}}, "run_times": {"this_property": ["The learned potential PET-OMat, first guess at the structure, which DFT may not use (30 atoms): 12 s on 4 vCPUs (Intel Xeon).", "The learned potential PET-OMat, screening and relaxations of candidate slabs, 4 runs: from 79 s (at most 96 atoms, 1 face) to 9.8 min (at most 200 atoms, 5 faces) on 16 vCPUs (AMD EPYC), summing to 23 min.", "r²SCAN+U single point, with its SCF unconverged, 6 runs (90 atoms, spin-polarised, cell with vacuum): from 17 min (8 k-points) to 89 min (12 k-points) on 16 vCPUs, summing to 4.7 h.", "r²SCAN+U single point, with its SCF unconverged (90 atoms, 60 k-points, spin-polarised, cell with vacuum): 2.4 h on 32 vCPUs (Intel Xeon).", "r²SCAN+U single point, 3 runs (90 atoms, spin-polarised, cell with vacuum): from 48 min (6 k-points) to 3.7 h (8 k-points) on 32 vCPUs (Intel Xeon), summing to 6.2 h.", "r²SCAN+U single point (90 atoms, 8 k-points, spin-polarised, cell with vacuum): 30 min on 16 vCPUs (Intel Xeon).", "r²SCAN+U single point, 7 runs (spin-polarised): from 10 s (30 atoms, 32 k-points) to 90 min (90 atoms, 42 k-points, cell with vacuum) on 16 vCPUs, summing to 1.9 h.", "r²SCAN+U single point, unfinished, 4 runs (90 atoms, spin-polarised, cell with vacuum): from 16 min (60 k-points) to 5.0 h (6 k-points) on 32 vCPUs (Intel Xeon), summing to 15 h.", "r²SCAN+U single point, out of memory (90 atoms, 8 k-points, spin-polarised, cell with vacuum): 4 s on 16 vCPUs (AMD EPYC).", "r²SCAN+U single point, out of memory (90 atoms, 60 k-points, spin-polarised, cell with vacuum): 23 s on 32 vCPUs (Intel Xeon).", "r²SCAN+U relaxation in a fixed cell, 2 runs (spin-polarised): 29 s (30 atoms, 30 k-points, 7 steps) and 2.5 min (60 atoms, 6 k-points, cell with vacuum, 11 steps) on 16 vCPUs (AMD EPYC).", "r²SCAN+U single point with band energies (30 atoms, 25 k-points, bands at 1 k-point, spin-polarised): 20 s on 16 vCPUs (Intel Xeon).", "HSE06 single point with band energies (30 atoms, 25 k-points, bands at 2 k-points, spin-polarised): 67 s on 16 vCPUs (AMD EPYC).", "Together these used 884 vCPU-hours.", "These runs were for 6 cuts of its faces together."]}}